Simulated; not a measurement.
{"material": "Cr(110) on Al-ended Ta₂AlC(0001) (211 MAX structure)", "family": "metal films on conducting carbides and nitrides", "design": {"metal": "Cr(110)", "substrate": "Ta2AlC(0001):Al"}, "interface": "Cr(110) on Al-ended Ta₂AlC(0001) (211 MAX structure)", "metal_structure": "bcc", "model": "A clean film on a clean face, at 0 K. It is strained to a common cell with at least six of its atoms to a layer, and never to a smaller one or a multiple of that, even where the two lattices match, so it usually meets the face at many different sites. The work of adhesion is the work to part them, or twice the metal's surface energy if that is less. The contact angle follows from it by the Young–Dupré equation.", "method": "r²SCAN+rVV10 with PAW at 450 eV, in our DFT code. The learned potential PET-MAD searched for the face's reconstruction and the film's placing, and DFT relaxed the lowest that it found, with the ceramic's lower half held and the film's outer layers rigid. There is no dipole correction. The metal's surface energy is for the film's own strain, by r²SCAN+rVV10 in our DFT code, with its own PAW datasets and a smooth cutoff centred on 480 eV. The crystal was strained in the plane as the film is, and its planes' spacing was relaxed. A slab of eight such planes, with one cell in the plane and so no room to reconstruct, was relaxed, and counted from that crystal. With no strain that method gives 3.13 J/m², against 3.13 at 450 eV in our DFT code. Each material's crystal, the ceramic's surface energy and an insulator's band edges were calculated once beforehand, and aren't among this design's timed runs. The crystals and edges are from our DFT code, and a surface energy whose method isn't given above is from our DFT code.", "check_against_measurements": {"summary": "The work of adhesion was compared with published wetting, mostly read at second hand (Samsonov 1980, Xiao 1996, Nicholas 1998, Frage 2002, and others). Nearly all is of liquid drops, whose works were divided by 0.78, the median ratio of the liquids' measured tensions to the calculated surface energies. Only six pairs on these crystals were scored, too few for a verdict. Changes between Ag, Cu, Co and Ni on TiN were 0.89 J/m² off, against 1.68 for predicting none. The one change of substrate was 2.7 J/m² off, against a single doubtful angle for Co on ZrN, so the least change is supported only for a change of metal. On TiN and TiC, Ag, Cu, Co and Sn came out 0.5 to 1.2 J/m² too high. Pairs that reacted in the laboratory or were disputed were left out, though some are allowed here, such as Co on TiC. The angle was not scored, and the height is unchecked. Those six are all on the rock salt structure. Two that were found later, Cu on Mo₂C and Ag on Ti₂SnC, were missed by 0.1 and 0.2 J/m². The second was calculated to wet fully, so its value is just twice silver's surface energy. The other structures are unchecked, as are films of Sb, Bi and compounds.", "properties": {"work of adhesion": {"bar": "missed, with an error in a change of 1.30 J/m² where at most 0.45 was allowed, on 4 independent changes where 8 were needed", "least_change_taken_as_resolved": "1.5 J/m²"}}}, "warnings": ["This face's ending names its highest atoms, or an ionic crystal's highest cation, which needn't make up its whole outer plane.", "This method makes chromium far too magnetic, with 2.4 to 2.8 μB inside test films and a lattice constant of 2.945 Å in our DFT code, and 2.7 μB and 2.950 Å for the crystal in VASP, against a measured 0.62 μB and 2.884 Å (as quoted by Harris-Lee et al. 2021, arXiv:2103.02532). Held nonmagnetic, in cells of other strains, its surface energy was a quarter higher, and its work to part about 0.1 J/m² higher on three oxides and 1.0 higher on one nitride. So its values needn't be real chromium's.", "The pair was screened for reactions by a potential with no spin, which can miss this metal's."], "caution": "Some of these results are doubtful; see the notes after them.", "work_of_adhesion_J_per_m2": 3.66, "work_to_part_J_per_m2": 3.66, "work_to_part_before_sides_relax_J_per_m2": 3.87, "work_to_part_by_PET_MAD_J_per_m2": 3.97, "given_back_as_sides_relax_J_per_m2": {"film": 0.05, "ceramic": 0.17}, "contact_angle_degrees": 69, "metal_surface_energy_J_per_m2": 2.69, "ceramic_surface_energy_mean_of_both_faces_J_per_m2": 2.78, "first_layer_above_highest_ceramic_atom_angstrom": 2.19, "first_layer_to_nearest_ceramic_atom": {"Cr–Al": {"least_angstrom": 2.56, "mean_angstrom": 2.61, "film_atoms": 12, "film_atoms_near_the_least": 12, "near_means_within_angstrom": 0.35}, "Cr–Ta": {"least_angstrom": 4.51, "mean_angstrom": 4.61, "film_atoms": 12, "film_atoms_near_the_least": 12, "near_means_within_angstrom": 0.35}, "Cr–C": {"least_angstrom": 5.68, "mean_angstrom": 5.85, "film_atoms": 12, "film_atoms_near_the_least": 12, "near_means_within_angstrom": 0.35}}, "in_the_top_angstrom_of_a_cell_of_the_bare_face": "1 Al", "area_angstrom2": 81.6, "film_principal_strains": [0.0634, 0.042], "angle_as_laid_between_film_shortest_in_plane_bond_and_face_shortest_repeat_degrees": 19.1, "k_mesh": [5, 2, 1], "crystals": ["Ta₂AlC is indexed in P63/mmc, with a = 3.069 Å, c = 13.909 Å, as DFT relaxed it. It started from the Materials Project's entry mp-1025441, which PET-MAD relaxed first."], "structure_relaxed_by_PET_MAD": {"cell_angstrom": [[4.603, 2.658, 0.0], [-7.672, 13.288, 0.0], [0.0, 0.0, 30.596]], "elements": ["Al", "Al", "Al", "Al", "Al", "Al", "Al", "Al", "Al", "Al", "Ta", "Ta", "Ta", "Ta", "Ta", "Ta", "Ta", "Ta", "Ta", "Ta", "C", "C", "C", "C", "C", "C", "C", "C", "C", "C", "Ta", "Ta", "Ta", "Ta", "Ta", "Ta", "Ta", "Ta", "Ta", "Ta", "Al", "Al", "Al", "Al", "Al", "Al", "Al", "Al", "Al", "Al", "Ta", "Ta", "Ta", "Ta", "Ta", "Ta", "Ta", "Ta", "Ta", "Ta", "C", "C", "C", "C", "C", "C", "C", "C", "C", "C", "Ta", "Ta", "Ta", "Ta", "Ta", "Ta", "Ta", "Ta", "Ta", "Ta", "Cr", "Cr", "Cr", "Cr", "Cr", "Cr", "Cr", "Cr", "Cr", "Cr", "Cr", "Cr", "Cr", "Cr", "Cr", "Cr", "Cr", "Cr", "Cr", "Cr", "Cr", "Cr", "Cr", "Cr", "Cr", "Cr", "Cr", "Cr", "Cr", "Cr", "Cr", "Cr", "Cr", "Cr", "Cr", "Cr", "Cr", "Cr", "Cr", "Cr", "Cr", "Cr", "Cr", "Cr", "Cr", "Cr", "Cr", "Cr"], "positions_angstrom": [[-1.575, 11.247, 17.292], [-4.328, 12.452, 17.314], [-0.463, 8.771, 17.317], [-3.267, 8.864, 17.249], [1.81, 7.136, 17.314], [-0.554, 5.893, 17.276], [2.87, 3.549, 17.249], [-0.041, 3.274, 17.292], [-2.088, 13.866, 17.276], [1.071, 0.798, 17.317], [-4.64, 9.764, 15.011], [-3.026, 12.414, 14.932], [-3.067, 7.047, 15.026], [-1.577, 9.721, 14.963], [-1.492, 4.441, 14.932], [0.036, 7.111, 14.942], [-0.042, 1.748, 14.963], [1.497, 4.449, 15.011], [-6.101, 12.426, 14.942], [3.07, 1.732, 15.026], [-1.521, 13.299, 13.678], [-4.583, 13.296, 13.688], [0.011, 10.628, 13.774], [-3.085, 10.62, 13.718], [1.555, 7.98, 13.688], [-1.551, 7.958, 13.728], [3.053, 5.304, 13.718], [0.013, 5.326, 13.678], [4.586, 2.643, 13.728], [1.546, 2.656, 13.774], [-1.523, 11.499, 12.461], [-4.593, 11.516, 12.447], [-0.01, 8.872, 12.468], [-3.08, 8.85, 12.468], [1.544, 6.201, 12.447], [-1.532, 6.214, 12.451], [3.058, 3.535, 12.468], [0.011, 3.526, 12.461], [-3.066, 14.186, 12.451], [1.525, 0.899, 12.468], [-4.603, 9.744, 10.207], [-3.069, 12.402, 10.207], [-3.069, 7.087, 10.207], [-1.534, 9.744, 10.207], [-1.534, 4.429, 10.207], [-0.0, 7.087, 10.207], [-0.0, 1.772, 10.207], [1.534, 4.429, 10.207], [-6.137, 12.402, 10.207], [3.069, 1.772, 10.207], [-1.532, 11.516, 7.965], [-4.601, 11.516, 7.965], [0.002, 8.859, 7.965], [-3.067, 8.859, 7.965], [1.536, 6.201, 7.965], [-1.532, 6.201, 7.965], [3.07, 3.544, 7.965], [0.002, 3.544, 7.965], [-3.067, 14.174, 7.965], [-6.136, 14.174, 7.965], [-6.135, 10.631, 6.7], [-4.601, 13.288, 6.7], [-4.601, 7.973, 6.7], [-3.067, 10.631, 6.7], [-3.067, 5.316, 6.7], [-1.532, 7.973, 6.7], [-1.532, 2.658, 6.7], [0.002, 5.316, 6.7], [-7.67, 13.288, 6.7], [1.536, 2.658, 6.7], [-4.6, 9.745, 5.5], [-3.066, 12.403, 5.5], [-3.066, 7.088, 5.5], [-1.532, 9.745, 5.5], [-1.532, 4.43, 5.5], [0.003, 7.088, 5.5], [0.003, 1.773, 5.5], [1.537, 4.43, 5.5], [-6.135, 12.403, 5.5], [-4.6, 15.06, 5.5], [-3.615, 17.385, 19.361], [-0.939, 15.951, 19.44], [-1.903, 21.225, 19.222], [-7.638, 23.993, 19.351], [-4.917, 22.726, 19.269], [-5.835, 28.044, 19.355], [-1.5, 18.678, 19.351], [-3.383, 14.754, 19.269], [-4.301, 20.072, 19.355], [-5.149, 25.357, 19.361], [-7.076, 21.266, 19.44], [-8.04, 26.54, 19.222], [-2.863, 19.362, 21.166], [-0.045, 18.019, 21.13], [-5.656, 20.647, 21.149], [-6.698, 25.997, 21.132], [-3.88, 24.647, 21.172], [-9.516, 27.302, 21.137], [-2.346, 16.674, 21.172], [-7.191, 28.62, 21.149], [-5.163, 18.024, 21.132], [-6.183, 23.334, 21.13], [-3.378, 21.987, 21.137], [-9.001, 24.677, 21.166], [-3.754, 17.348, 23.014], [-0.941, 16.019, 23.014], [-1.964, 21.334, 23.014], [-7.59, 23.991, 23.014], [-4.777, 22.663, 23.014], [-5.8, 27.978, 23.014], [-1.453, 18.676, 23.014], [-3.243, 14.69, 23.014], [-4.266, 20.005, 23.014], [-5.288, 25.32, 23.014], [-7.079, 21.334, 23.014], [-8.102, 26.649, 23.014], [-2.859, 19.341, 25.096], [-0.046, 18.012, 25.096], [-5.672, 20.669, 25.096], [-6.695, 25.984, 25.096], [-3.882, 24.656, 25.096], [-9.508, 27.313, 25.096], [-2.348, 16.683, 25.096], [-7.206, 28.642, 25.096], [-5.161, 18.012, 25.096], [-6.184, 23.327, 25.096], [-3.371, 21.998, 25.096], [-8.996, 24.656, 25.096]]}, "structure_relaxed_by_DFT": {"cell_angstrom": [[4.603, 2.658, 0.0], [-7.672, 13.288, 0.0], [0.0, 0.0, 30.596]], "elements": ["Al", "Al", "Al", "Al", "Al", "Al", "Al", "Al", "Al", "Al", "Ta", "Ta", "Ta", "Ta", "Ta", "Ta", "Ta", "Ta", "Ta", "Ta", "C", "C", "C", "C", "C", "C", "C", "C", "C", "C", "Ta", "Ta", "Ta", "Ta", "Ta", "Ta", "Ta", "Ta", "Ta", "Ta", "Al", "Al", "Al", "Al", "Al", "Al", "Al", "Al", "Al", "Al", "Ta", "Ta", "Ta", "Ta", "Ta", "Ta", "Ta", "Ta", "Ta", "Ta", "C", "C", "C", "C", "C", "C", "C", "C", "C", "C", "Ta", "Ta", "Ta", "Ta", "Ta", "Ta", "Ta", "Ta", "Ta", "Ta", "Cr", "Cr", "Cr", "Cr", "Cr", "Cr", "Cr", "Cr", "Cr", "Cr", "Cr", "Cr", "Cr", "Cr", "Cr", "Cr", "Cr", "Cr", "Cr", "Cr", "Cr", "Cr", "Cr", "Cr", "Cr", "Cr", "Cr", "Cr", "Cr", "Cr", "Cr", "Cr", "Cr", "Cr", "Cr", "Cr", "Cr", "Cr", "Cr", "Cr", "Cr", "Cr", "Cr", "Cr", "Cr", "Cr", "Cr", "Cr"], "positions_angstrom": [[-1.448, 11.355, 17.204], [-4.427, 11.799, 17.14], [-0.389, 8.741, 17.232], [-3.229, 8.999, 17.163], [1.711, 6.484, 17.14], [-1.031, 5.883, 17.178], [2.908, 3.682, 17.162], [0.086, 3.382, 17.204], [-2.565, 13.856, 17.178], [1.146, 0.769, 17.231], [-4.627, 9.762, 14.945], [-3.044, 12.391, 14.894], [-3.067, 7.062, 14.976], [-1.564, 9.732, 14.928], [-1.51, 4.418, 14.894], [0.01, 7.098, 14.934], [-0.03, 1.759, 14.928], [1.51, 4.446, 14.945], [-6.128, 12.413, 14.933], [3.071, 1.747, 14.976], [-1.532, 13.297, 13.658], [-4.595, 13.291, 13.681], [0.006, 10.622, 13.719], [-3.079, 10.62, 13.668], [1.542, 7.976, 13.682], [-1.55, 7.96, 13.698], [3.058, 5.304, 13.668], [0.003, 5.324, 13.658], [4.587, 2.645, 13.698], [1.54, 2.65, 13.719], [-1.527, 11.506, 12.418], [-4.603, 11.519, 12.416], [-0.004, 8.857, 12.436], [-3.076, 8.849, 12.432], [1.535, 6.203, 12.416], [-1.538, 6.206, 12.422], [3.061, 3.534, 12.432], [0.008, 3.533, 12.418], [-3.072, 14.178, 12.422], [1.53, 0.884, 12.436], [-4.603, 9.744, 10.207], [-3.069, 12.402, 10.207], [-3.069, 7.087, 10.207], [-1.534, 9.744, 10.207], [-1.534, 4.429, 10.207], [0.0, 7.087, 10.207], [0.0, 1.772, 10.207], [1.534, 4.429, 10.207], [-6.137, 12.402, 10.207], [3.069, 1.772, 10.207], [-1.532, 11.516, 7.965], [-4.601, 11.516, 7.965], [0.002, 8.859, 7.965], [-3.067, 8.859, 7.965], [1.536, 6.201, 7.965], [-1.532, 6.201, 7.965], [3.07, 3.544, 7.965], [0.002, 3.544, 7.965], [-3.067, 14.174, 7.965], [-6.136, 14.174, 7.965], [-6.135, 10.631, 6.7], [-4.601, 13.288, 6.7], [-4.601, 7.973, 6.7], [-3.067, 10.631, 6.7], [-3.067, 5.316, 6.7], [-1.532, 7.973, 6.7], [-1.532, 2.658, 6.7], [0.002, 5.316, 6.7], [-7.67, 13.288, 6.7], [1.536, 2.658, 6.7], [-4.6, 9.745, 5.5], [-3.066, 12.403, 5.5], [-3.066, 7.088, 5.5], [-1.532, 9.745, 5.5], [-1.532, 4.43, 5.5], [0.003, 7.088, 5.5], [0.003, 1.773, 5.5], [1.537, 4.43, 5.5], [-6.135, 12.403, 5.5], [-4.6, 15.06, 5.5], [-3.614, 17.397, 19.429], [-0.84, 15.925, 19.451], [-1.935, 21.206, 19.367], [-7.458, 23.921, 19.396], [-4.721, 22.725, 19.49], [-5.814, 28.009, 19.389], [-1.321, 18.606, 19.396], [-3.187, 14.752, 19.49], [-4.28, 20.037, 19.39], [-5.148, 25.37, 19.429], [-6.977, 21.24, 19.451], [-8.073, 26.521, 19.367], [-2.785, 19.32, 21.472], [0.028, 18.005, 21.492], [-5.603, 20.631, 21.488], [-6.624, 25.963, 21.462], [-3.798, 24.648, 21.494], [-9.437, 27.271, 21.482], [-2.264, 16.675, 21.494], [-7.137, 28.604, 21.488], [-5.09, 17.991, 21.462], [-6.109, 23.32, 21.491], [-3.299, 21.956, 21.482], [-8.922, 24.636, 21.472], [-3.681, 17.324, 23.533], [-0.868, 15.995, 23.533], [-1.891, 21.31, 23.533], [-7.517, 23.968, 23.533], [-4.704, 22.639, 23.533], [-5.727, 27.954, 23.533], [-1.38, 18.653, 23.534], [-3.17, 14.666, 23.534], [-4.193, 19.982, 23.534], [-5.215, 25.297, 23.534], [-7.006, 21.31, 23.534], [-8.028, 26.625, 23.534], [-2.786, 19.317, 25.616], [0.027, 17.988, 25.616], [-5.599, 20.646, 25.616], [-6.622, 25.961, 25.616], [-3.809, 24.632, 25.616], [-9.435, 27.29, 25.616], [-2.275, 16.66, 25.616], [-7.133, 28.618, 25.616], [-5.088, 17.988, 25.616], [-6.11, 23.303, 25.616], [-3.298, 21.975, 25.616], [-8.923, 24.632, 25.616]]}, "notes_on_the_results": {"warnings": ["To fit the cell, the film's area is enlarged by over 5%. The metal's surface energy is that strained film's. The comparison with measurements used unstrained ones, so it doesn't test this one.", "The work to part, the contact angle and any cap on the work of adhesion are the strained film's too. A thick film or a drop would shed the strain, and its values would need a less strained cell."]}, "run_times": ["search of a film's placings with PET-MAD (128 atoms): 78 s on 16 vCPUs (AMD EPYC).", "r²SCAN+rVV10 relaxation of a slab in our DFT code, 2 runs (128 atoms): 444 to 5,038 s each on 60 vCPUs (AMD EPYC, Intel Xeon).", "r²SCAN+rVV10 relaxation of a slab in our DFT code (128 atoms): 1,483 s on 60 vCPUs (AMD EPYC).", "r²SCAN+rVV10 relaxation of a slab in our DFT code, 4 runs (48 to 80 atoms): 41 to 451 s each on 16 vCPUs (AMD EPYC, Intel Xeon).", "r²SCAN+rVV10 relaxation of a metal's crystal and slab in our DFT code, 2 runs (16 atoms): 45 to 79 s each on 16 vCPUs (AMD EPYC)."]}